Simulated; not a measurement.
{"formula": "Ag3SiF8", "space_group": "C222", "property": "magnetic moments under pressure", "method": {"name": "r²SCAN, from cells of slightly less and more volume with the shape and atoms relaxed, at 0 K", "program": "dft", "known_error": "In our tests of r²SCAN on three strongly magnetic metals, the net moment's fall with pressure was within 12% of the measured one in two of them, but three times too small in YFe₂, and in 29 crystals whose d ln m/d ln V was 1 or more, another meta-GGA found no magnetic order in half, and typically differed by a factor of two in the rest."}, "notes": ["The remaining notes are on the crystal's structure and ground state.", "Without a U, r²SCAN can turn an insulating oxide or halide with moments into a metal.", "r²SCAN can give a metal moments that are too large, or that the real one lacks, and can choose the wrong order."], "caution": "Some of these results are doubtful; see the notes after them.", "structure": {"cell": {"a": 5.55, "b": 10.488, "c": 6.731}, "sites": [["Ag", "2a", 0, 0, 0], ["Ag", "4k", 0.25, 0.25, 0.7534], ["Si", "2d", 0, 0, 0.5], ["F", "4g", 0, 0.206, 0], ["F", "4h", 0, 0.1652, 0.5], ["F", "8l", 0.2143, 0.0032, 0.6771]], "relaxed_in": "r²SCAN", "starting_structure": "a calculated one from the Alexandria database"}, "values": {"log_moment_slope_with_log_volume": 0.05, "hydrostatic_bulk_modulus_GPa": 22.6}, "ground_state": {"method": "r²SCAN", "program": "dft", "energy_above_hull_meV_per_atom": 63, "magnetic_order": "ferromagnetic", "kind_of_order_is_decided_in_this_method": false}, "notes_on_the_results": {"notes": ["With 2% less and more volume (steps of 0.02 in ln V), and the shape and atoms relaxed, in the same magnetic order, the pressure changes by +0.49 and −0.41 GPa, which is a bulk modulus of 22.6 GPa. Each 1% of volume changes a by 0.87%, b by 0.25% and c by −0.11%.", "The integral of the spin density's size, which is 0.09 μB per atom, changes by −0.12% when squeezed and by +0.07% when stretched, so d ln m/d ln V is 0.05. The net moment doesn't change.", "In this method a strain lowers the structure's energy, so it is mechanically unstable, and these results are for it with its symmetry kept.", "The remaining notes are on the crystal's structure and ground state.", "The magnetic order is undecided, since the lowest states are too close to rank with confidence.", "The ground state's Fermi level lies about 0.5 eV below a gap of about 2.1 eV, with 1 hole between them for every 12 atoms."]}, "run_times": {"this_property": ["r²SCAN relaxation in a fixed cell, 8 runs (12 atoms, 480 k-points, spin-polarised): from 40 s (2 steps) to 67 s (4 steps) on 16 vCPUs (AMD EPYC), summing to 7.0 min."]}}